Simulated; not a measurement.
{"formula": "Ti11Rh4Zn9", "space_group": "Cmmm", "property": "relaxed structure and formation energy", "method": {"name": "r²SCAN", "program": "dft", "known_error": "On alloys and other crystals with few anions or none in our tests, it missed measured formation enthalpies by 0.05 eV per atom and volumes by 1.5% on average. Its competing phases and elements may have used any of our builds. Put on one zero, their energies agreed within 0.13 meV per atom in nine of ten, but about one magnetic run in fifty ended in another state."}, "notes": ["A learned potential took the relaxation's first steps, and DFT finished it. No distortion of lower symmetry was looked for, except any that an order of spins or orbitals brings, so the crystal may be unstable against one.", "The hull is built from a list of measured and predicted phases of these elements, in the same method. Most of those were relaxed by a learned potential and then loosely by DFT, which in a few left the potential's cell as it was.", "In our tests the cohesive energies of 22 transition metals missed by 0.4 eV per atom on average, and a compound carries its elements' errors in proportion.", "The states at the Fermi level are averaged over about 0.1 eV.", "A label such as Ti1 counts that element's sites, in the structure's order.", "The formation energy is relative to ω-Ti (lower in r²SCAN than its usual form), fcc Rh and hcp Zn.", "Our list of phases has no other structure of this formula, so none was compared.", "r²SCAN can give a metal moments that are too large, or that the real one lacks, and can choose the wrong order."], "structure": {"cell": {"a": 12.838, "b": 19.332, "c": 2.987}, "sites": [["Ti", "2a", 0, 0, 0], ["Ti", "4g", 0.2947, 0, 0], ["Ti", "4i", 0, 0.1573, 0], ["Ti", "4i", 0, 0.3641, 0], ["Ti", "8p", 0.2328, 0.1751, 0], ["Rh", "8q", 0.155, 0.3973, 0.5], ["Zn", "2c", 0.5, 0, 0.5], ["Zn", "8q", 0.1037, 0.2609, 0.5], ["Zn", "8q", 0.1403, 0.071, 0.5]], "relaxed_in": "r²SCAN", "before_relaxation": {"source": "a calculated one from the Alexandria database", "space_group": "Cmmm", "cell": {"a": 12.894, "b": 19.432, "c": 3.009}, "sites": [["Ti", "2a", 0, 0, 0], ["Ti", "4g", 0.2895, 0, 0], ["Ti", "4i", 0, 0.1588, 0], ["Ti", "4i", 0, 0.3622, 0], ["Ti", "8p", 0.234, 0.1754, 0], ["Rh", "8q", 0.1545, 0.3983, 0.5], ["Zn", "2c", 0.5, 0, 0.5], ["Zn", "8q", 0.1043, 0.2601, 0.5], ["Zn", "8q", 0.1375, 0.073, 0.5]]}}, "values": {"formation_energy_eV_per_atom": -0.431, "energy_above_hull_meV_per_atom": 47, "cohesive_energy_eV_per_atom": 4.04, "band_gap_eV": 0.0, "states_at_fermi_level_per_eV_per_atom": 0.51, "unenhanced_sommerfeld_coefficient_mJ_per_K2_per_mol_of_atoms": 1.2, "density_g_per_cm3": 6.84, "volume_Å3_per_atom": 15.44, "magnetic_order": "ferromagnetic", "kind_of_order_is_decided_in_this_method": true, "net_moment_μB_per_formula_unit": 2.76, "dimensions_of_bonding": 3, "is_polar": false, "nearest_neighbours_Å": {"Ti–Rh": 2.5, "Zn–Zn": 2.66, "Rh–Zn": 2.7, "Ti–Zn": 2.71}, "neighbours": {"Ti1": "8 Zn at 2.71 Å and 4 Ti (2 at 2.99 and 2 at 3.04 Å) [cuboctahedron]", "Ti2 and Ti4": "4 Rh at 2.57 Å, 6 Zn at 2.83 to 3.03 Å and 2 Ti at 2.99 Å", "Ti3": "8 Zn (4 at 2.83 and 4 at 2.87 Å) and 5 Ti (2 at 2.99, 2 at 3.01 and 1 at 3.04 Å)", "Ti5": "2 Rh at 2.50 Å (73° apart), 6 Zn (2 at 2.77, 2 at 2.78 and 2 at 2.86 Å) and 4 Ti (1 at 2.93, 2 at 2.99 and 1 at 3.01 Å) [anticuboctahedron]", "Rh": "6 Ti (2 at 2.50 and 4 at 2.57 Å), 3 Zn (1 at 2.70, 1 at 2.72 and 1 at 2.81 Å) and 2 Rh at 2.99 Å", "Zn1": "4 Rh at 2.81 Å, 2 Zn at 2.99 Å and 8 Ti (4 at 3.02 and 4 at 3.03 Å)", "Zn2": "3 Zn (1 at 2.66 and 2 at 2.99 Å), 1 Rh at 2.72 Å and 8 Ti (2 at 2.78, 4 at 2.83 and 2 at 2.86 Å) [anticuboctahedron]", "Zn3": "1 Rh at 2.70 Å, 8 Ti at 2.71 to 2.87 Å and 3 Zn (1 at 2.74 and 2 at 2.99 Å) [anticuboctahedron]"}, "lowest_mixture_of_other_formulas": [{"formula": "TiZn2", "space_group": "P6_3/mmc", "share_of_atoms": 0.536, "formation_energy_eV_per_atom": -0.29, "structure_is_from": "the Materials Project"}, {"formula": "Ti2Rh", "space_group": "I4/mmm", "share_of_atoms": 0.393, "formation_energy_eV_per_atom": -0.667, "structure_is_from": "the Materials Project"}, {"formula": "TiRh2Zn", "space_group": "Fm-3m", "share_of_atoms": 0.071, "formation_energy_eV_per_atom": -0.856, "structure_is_from": "the Materials Project"}], "energy_above_that_mixture_meV_per_atom": 47}, "run_times": {"relaxation_and_ground_state": ["The learned potential PET-MAD, first guess at the structure, which DFT may not use (24 atoms): 17 s on 4 vCPUs (AMD EPYC).", "r²SCAN single point (24 atoms, 32 k-points, spin-polarised): 96 s on 4 vCPUs (Intel Xeon).", "r²SCAN single point, 23 runs: from 18 s (24 atoms, 126 k-points, light settings) to 13 min (96 atoms, 96 k-points, spin-polarised) on 16 vCPUs, summing to 43 min.", "r²SCAN relaxation, 2 runs (spin-polarised): 82 s (24 atoms, 126 k-points, 6 steps) and 11 min (96 atoms, 36 k-points, 8 steps) on 16 vCPUs (Intel Xeon).", "r²SCAN single point (48 atoms, 56 k-points, spin-polarised, light settings): 10 min on 16 vCPUs (Intel Xeon).", "r²SCAN single point with band energies (24 atoms, 384 k-points, bands at 130 k-points, spin-polarised): 2.4 min on 16 vCPUs (Intel Xeon).", "Together these used 18 vCPU-hours."]}}